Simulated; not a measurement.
{"formula": "NiCuSi", "space_group": "P2_1/m", "property": "electric field gradients and quadrupole couplings", "method": {"name": "r²SCAN", "program": "our DFT code", "known_error": "In our tests on 74 crystals, 83 quadrupole couplings of various elements lay typically 10% from the measured ones, and within 25% four times in five, though small ones can be far off."}, "notes": ["The gradients are for atoms at rest. Vzz is the tensor's principal value of largest size. A coupling is the size of eQVzz/h, for the isotope's tabulated quadrupole moment Q (Stone, IAEA, INDC(NDS)-0833, 2021).", "The gradient at Ni is less sure than the known error says. In our repeats of gradients over 0.3 × 10²¹ V/m² that passed our other checks, our DFT code's and VASP's sizes differed by over a quarter at 17 of 48 sites of Ni and 12 of 44 of Ir, against 4% of all others."], "caution": "Some of these results are doubtful; see the notes after them.", "values": {"sites": {"Ni": {"Vzz_1e21_V_per_m2": 1.58, "asymmetry": 0.9, "isotope": "61Ni", "quadrupole_coupling_size_MHz": 6.17, "highest_NQR_line_MHz": 3.47}, "Cu": {"Vzz_1e21_V_per_m2": -2.77, "asymmetry": 0.04, "Vzz_axis": "along c", "isotope": "63Cu", "quadrupole_coupling_size_MHz": 14.8, "highest_NQR_line_MHz": 7.38}, "Si": {"Vzz_1e21_V_per_m2": -2.61, "asymmetry": 0.52}}}, "structure": {"cell": {"a": 3.666, "b": 3.521, "c": 5.543, "beta": 100.43}, "sites": [["Ni", "2e", 0.2478, 0.25, 0.0007], ["Cu", "2e", 0.6585, 0.25, 0.6603], ["Si", "2e", 0.8211, 0.25, 0.2707]], "relaxed_in": "r²SCAN", "starting_structure": "a calculated one from the Alexandria database"}, "ground_state": {"method": "r²SCAN", "program": "our DFT code", "energy_above_hull_meV_per_atom": 98, "magnetic_order": "none"}, "notes_on_the_results": {"notes": ["By Löwdin's projections, Cu's d orbitals hold 9.69 electrons, and dxy + dx²−y² − (dxz + dyz)/2 − dz² is +0.01, with z along the axis of Vzz. These counts move charge from anions to cations, so they compare only between sites with like neighbours, and to about 0.03 electron. A positive imbalance makes Vzz more positive, but uneven p orbitals, which aren't counted, often outweigh it.", "At Ni and Si, a coarser mesh of k-points may change the gradient by up to a quarter, or by 0.04 × 10²¹ V/m² where it is small.", "Where the asymmetry is near 1, Vzz's sign and axis say little."]}, "run_times": {"this_property": ["Our DFT code, r²SCAN single point with electric field gradients, 2 runs (6 atoms): 35 s (2,652 k-points) and 67 s (5,616 k-points) on 16 vCPUs (Intel Xeon).", "Our DFT code, r²SCAN single point (6 atoms, 1,260 k-points): 51 s on 4 vCPUs (Intel Xeon).", "Together these used 31 vCPU-minutes."]}}